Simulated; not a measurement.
{"formula": "NiSnS", "space_group": "P2_13", "property": "plasma frequency and Fermi velocity", "method": {"name": "r²SCAN", "program": "The DFT code and BoltzTraP2 26.3.1", "known_error": "In our tests on 28 metals, its plasma frequencies missed the measured ones by 13% in the median and were mostly too high, most of all in the magnets Fe and FeSn, at 1.7 and 2.6 times the measured."}, "notes": ["BoltzTraP2 interpolated the bands from 152 irreducible k-points. The sums over the Fermi surface are at 300 K, without spin–orbit coupling. The plasma frequency is Drude's, unscreened. All electrons are taken to have one mean free path λ, which isn't calculated. Correlations that make electrons heavier are left out."], "caution": "Some of these results are doubtful; see the notes after them.", "structure": {"cell": {"a": 5.884}, "sites": [["Ni", "4a", 0.022, 0.022, 0.022], ["Sn", "4a", 0.375, 0.375, 0.375], ["S", "4a", 0.6267, 0.6267, 0.6267]], "relaxed_in": "r²SCAN", "starting_structure": "a calculated one, made by putting other elements into a structure from the Materials Project or the Crystallography Open Database and relaxing it with the learned potential PET-OMat"}, "values": {"plasma_frequency_eV": 0.5, "rms_fermi_velocity_1e5_m_per_s": 1.48, "resistivity_times_mean_free_path_1e-16_ohm_m2": 339}, "ground_state": {"method": "r²SCAN", "program": "dft", "energy_above_hull_meV_per_atom": 0, "magnetic_order": "none"}, "notes_on_the_results": {"notes": ["On their own k-mesh, these sums have 0.074 states per eV and atom at the Fermi level.", "In this method it has few carriers, whose number rests on a slight overlap of the bands, so these figures are only rough.", "The remaining notes are on the crystal's structure and ground state.", "The ground state's bands, in r²SCAN, touch or overlap only slightly, and that functional can close a real gap."]}, "run_times": {"this_property": ["r²SCAN single point with band energies, 2 runs (12 atoms, 250 k-points): 18 s (bands at 35 k-points) and 25 s (bands at 69 k-points) on 4 vCPUs (AMD EPYC).", "r²SCAN single point with band energies, 3 runs (12 atoms, 250 k-points): from 14 s (bands at 152 k-points) to 34 s (bands at 320 k-points) on 16 vCPUs (AMD EPYC), summing to 78 s.", "BoltzTraP2, band interpolation and Boltzmann transport, 3 runs (12 atoms, 6 bands): from 2 s (35 irreducible k-points) to 2 s (152 irreducible k-points) on 4 vCPUs (Intel Xeon), summing to 6 s.", "Together these used 24 vCPU-minutes."]}}